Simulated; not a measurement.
{"material": "amorphous SiO₂/largely crystalline HfO₂ with an oxide layer of 50% Ag and 50% Sr, at 10.9×10¹⁴ cations/cm²", "family": "thinner and thicker dipole layers between amorphous silica and largely crystalline hafnia", "design": {"dopant": "Ag", "codopant": "Sr", "share": 50, "cations": 12}, "added_cations_1e14_per_cm2": {"Ag": 5.44, "Sr": 5.44}, "method": "Learned potentials made this structure. NEP89 quenched the two films, and PET-MAD relaxed them, and then, with every mass set to 25 u, melted the middle of the stack at 5000 K, held it at 3200 K for 4.5 ps, cooled it to 1400 K in 9 ps and then to 100 K, and relaxed it. r²SCAN at 500 eV (PAW, Γ point, dipole correction) then relaxed it for up to 12 steps, towards 0.12 eV/Å. Atoms tagged 0 stayed where the potentials put them, and those tagged 2 moved as one body. The undoped stacks' and crystalline oxides' values were calculated beforehand in the DFT code, with the same PAW files. A threshold shift is the vacuum step of a blank, which is the same stack with a layer of HfO₂, less this stack's. The blank's layer has as many cations as this one. What HSE06 adds to the blank is taken from a blank with eight. No cell was tested for whether bonds still join the silica to the hafnia.", "check_against_measurements": "At this dose the method failed its check. With La, Al and Y, mean shifts from the blank were 0.37 V off, where predicting no shift gives 0.29, though the three came out in the measured order. From the stack with no layer, which wasn't the check's zero, they were 0.20 V off. The measured values were interpolated or scaled from other doses, and the other elements and quantities are unchecked at this one. No measured shift was compared for Ag. Measured with Sr alone, in other stacks: the most negative of five caps of unknown dose (Kirsch et al., Applied Physics Letters, 2008), whose shifts were 0.25 to 0.6 V in size (Sivasubramani et al., VLSI Symposium 2007).", "limits": "There is no silicon channel, gate metal or fixed charge, and the layer was put at the interface by hand. The potentials have no explicit long-range electrostatics. PET-MAD's energies favour large dipoles more than r²SCAN's do, so it probably exaggerates differences between layers. The slab's free faces can set its gap. The melt's height is fixed by an assumed volume for each oxide, which the added thickness mostly repeats.", "note": "This is one small glass. Its step scatters from glass to glass by 0.6 to 1.2 V, depending on the layer, so only the mean of many is a prediction. A state's shares are as the DFT code divides it among the atoms, and another division would give other shares.", "zero_of_the_shifts": "The blank only adds HfO₂ to HfO₂, which should shift nothing, yet its vacuum step lies 0.41 ± 0.05 V from that of the stack with no layer, for an unknown cause. So the zero of these shifts is unsure by about that much, and those from the blank were mostly more negative than the measured ones.", "threshold_shift_of_all_cells_V": {"mean": -1.502, "standard_error": 0.084, "cells": 121, "mean_from_the_stack_with_no_layer": -1.075}, "r2SCAN": {"vacuum_step_hafnia_less_silica_eV": -0.902, "slab_gap_eV": 2.343, "highest_filled_state_shares": {"O": 0.41, "Si": 0.01, "Hf": 0.01, "Ag": 0.56, "Sr": 0.01}, "lowest_empty_state_shares": {"O": 0.45, "Si": 0.06, "Hf": 0.01, "Ag": 0.46, "Sr": 0.02}, "threshold_shift_V": -0.244, "largest_force_left_eV_per_angstrom": 0.05, "dopants": {"Ag": {"effective_coordination_number": 2.54, "oxygen_bond_angstrom": 2.231, "share_of_its_oxygens_on_Si": 0.4, "share_of_its_oxygens_on_Hf": 0.5}, "Sr": {"effective_coordination_number": 5.1, "oxygen_bond_angstrom": 2.549, "share_of_its_oxygens_on_Si": 0.26, "share_of_its_oxygens_on_Hf": 0.7}}, "Si_O_Si_bridges": 45, "oxygens_on_one_Si": 6, "O_O_bonds": 0}, "structure_from_the_learned_potentials": {"cell_angstrom": [10.5, 10.5, 30.0], "elements": "O Si Si O O Si Si O O Si O O Si O O O O O Si O O O O O O O O O Si O O Si O O O Si Si O O O Si O O O Si O O Si O O Si Si Si O Si O O O O Si O O Si Si Si O Si Si O O O O O O Hf O Hf Hf O O O O Hf Hf O Hf O O O O O O Hf Hf O O Hf Hf O O Hf O O Hf Hf O O O O Hf Hf O O Hf O O Hf O O O O O Hf O O Hf O Hf O Hf O O O O Hf O O O Hf O O O O Hf Ag O O Ag O O O O Ag Sr Sr Ag Sr O Sr Sr Sr O Ag Ag O", "tags": "011101000001011010001111010101010000000011110111101000111001010111011001112211222121221112221211221122122221111211211122121212111222221211221121111111111111111111111", "positions_angstrom": [[0.079, 10.281, 7.792], [6.4, 3.06, 13.884], [8.122, 4.396, 11.715], [0.882, 3.579, 9.912], [1.404, 2.57, 7.588], [6.67, 3.582, 9.22], [5.028, 10.358, 7.156], [2.867, 2.865, 5.478], [10.083, 4.404, 7.812], [9.795, 4.608, 6.2], [2.537, 8.238, 8.56], [7.919, 3.517, 10.318], [1.362, 2.436, 5.967], [8.817, 8.47, 11.969], [3.904, 8.985, 10.811], [9.0, 10.304, 5.633], [7.14, 5.707, 11.584], [5.268, 10.115, 8.735], [1.043, 3.939, 8.388], [8.203, 4.44, 5.849], [8.487, 9.385, 9.489], [6.164, 7.895, 10.139], [0.322, 2.402, 12.13], [0.251, 8.496, 10.223], [4.459, 1.349, 6.853], [0.294, 10.231, 12.417], [0.972, 0.906, 5.576], [8.525, 6.855, 9.825], [0.024, 10.211, 6.154], [1.965, 4.547, 11.963], [4.045, 9.175, 6.623], [5.182, 1.634, 11.234], [6.815, 3.069, 7.632], [0.403, 8.743, 5.633], [2.076, 5.134, 7.993], [9.358, 0.05, 8.844], [3.682, 5.298, 8.215], [0.218, 3.483, 5.44], [10.279, 6.094, 5.75], [7.656, 1.917, 5.513], [6.949, 6.455, 10.139], [8.968, 9.506, 14.416], [9.737, 4.737, 11.733], [3.586, 1.439, 11.392], [0.621, 7.326, 6.373], [3.803, 5.292, 9.856], [5.647, 2.345, 12.611], [5.333, 9.367, 10.196], [5.939, 0.139, 11.076], [2.228, 7.192, 6.163], [9.227, 9.746, 12.896], [4.264, 2.882, 6.324], [7.805, 0.562, 6.378], [8.265, 0.832, 7.923], [10.119, 1.051, 11.64], [5.567, 2.614, 9.938], [6.432, 5.248, 9.134], [6.435, 10.212, 6.374], [4.238, 3.925, 7.581], [2.823, 5.733, 11.103], [4.31, 6.599, 7.461], [1.579, 6.449, 10.288], [3.308, 7.849, 7.172], [0.576, 3.869, 11.463], [1.191, 7.603, 9.233], [10.099, 0.919, 10.022], [7.058, 3.302, 6.061], [9.135, 8.224, 10.402], [3.516, 6.479, 12.299], [5.545, 3.432, 5.444], [0.199, 7.421, 7.958], [8.654, 0.691, 12.283], [3.904, 6.739, 16.624], [5.514, 4.206, 14.608], [4.286, 3.767, 23.034], [0.404, 3.77, 24.509], [5.663, 9.134, 20.324], [3.336, 7.15, 18.545], [5.702, 5.522, 22.552], [3.172, 5.517, 22.746], [2.846, 0.266, 24.557], [6.911, 3.532, 20.292], [6.95, 2.016, 24.135], [0.751, 5.609, 20.431], [8.423, 5.517, 22.747], [6.951, 9.015, 24.135], [9.944, 5.531, 18.831], [9.707, 0.23, 20.892], [9.857, 7.232, 20.89], [8.095, 7.265, 24.559], [5.655, 3.77, 24.507], [5.699, 2.02, 22.549], [3.154, 8.46, 15.691], [1.701, 9.014, 24.136], [2.594, 10.463, 15.607], [4.628, 5.33, 18.8], [1.7, 5.516, 24.137], [4.287, 7.267, 23.036], [1.663, 0.247, 20.216], [10.036, 8.988, 18.816], [1.7, 2.016, 24.135], [0.405, 0.27, 24.508], [9.436, 2.059, 19.025], [9.538, 3.767, 23.035], [9.537, 7.268, 23.035], [0.404, 7.271, 24.511], [0.45, 2.021, 22.551], [7.373, 5.86, 19.407], [8.626, 0.192, 17.094], [8.721, 7.29, 18.914], [5.752, 5.378, 20.442], [3.173, 9.016, 22.747], [6.75, 0.589, 19.609], [8.526, 3.96, 19.164], [8.096, 0.265, 24.558], [1.797, 3.8, 20.775], [8.614, 0.108, 19.04], [4.435, 3.788, 20.931], [2.845, 7.264, 24.559], [3.172, 2.018, 22.746], [8.347, 7.375, 17.032], [8.422, 9.017, 22.747], [3.104, 3.762, 19.247], [2.846, 3.766, 24.56], [4.874, 7.238, 20.825], [9.536, 0.268, 23.034], [7.518, 8.736, 19.67], [5.573, 1.985, 20.38], [4.543, 0.25, 20.93], [4.286, 0.267, 23.034], [5.654, 0.271, 24.508], [0.452, 5.521, 22.552], [8.423, 2.018, 22.745], [5.654, 7.27, 24.51], [0.699, 9.043, 20.489], [0.451, 9.02, 22.551], [1.706, 2.423, 18.648], [1.928, 7.449, 20.263], [6.951, 5.516, 24.136], [5.701, 9.02, 22.552], [4.586, 8.829, 18.713], [6.973, 1.927, 14.882], [8.097, 3.766, 24.559], [0.579, 2.052, 20.336], [1.79, 8.364, 12.622], [1.762, 7.533, 14.714], [1.104, 3.743, 15.28], [2.353, 0.127, 10.082], [7.986, 3.926, 17.305], [4.447, 2.275, 18.79], [9.807, 3.866, 20.886], [2.068, 5.452, 18.754], [1.844, 1.887, 15.496], [6.855, 10.096, 15.491], [3.003, 5.156, 14.389], [3.114, 0.595, 13.4], [10.31, 8.686, 16.256], [7.776, 3.708, 13.133], [9.099, 2.389, 15.916], [6.291, 5.569, 16.609], [3.034, 0.342, 18.223], [4.97, 8.749, 14.893], [0.557, 4.757, 17.012], [4.518, 8.702, 12.863], [2.173, 8.49, 17.55]]}, "structure_after_r2SCAN": {"cell_angstrom": [10.5, 10.5, 30.0], "elements": "O Si Si O O Si Si O O Si O O Si O O O O O Si O O O O O O O O O Si O O Si O O O Si Si O O O Si O O O Si O O Si O O Si Si Si O Si O O O O Si O O Si Si Si O Si Si O O O O O O Hf O Hf Hf O O O O Hf Hf O Hf O O O O O O Hf Hf O O Hf Hf O O Hf O O Hf Hf O O O O Hf Hf O O Hf O O Hf O O O O O Hf O O Hf O Hf O Hf O O O O Hf O O O Hf O O O O Hf Ag O O Ag O O O O Ag Sr Sr Ag Sr O Sr Sr Sr O Ag Ag O", "tags": "011101000001011010001111010101010000000011110111101000111001010111011001112211222121221112221211221122122221111211211122121212111222221211221121111111111111111111111", "positions_angstrom": [[0.079, 10.281, 7.792], [6.456, 3.035, 13.837], [8.175, 4.398, 11.7], [0.891, 3.581, 9.912], [1.404, 2.57, 7.588], [6.709, 3.588, 9.209], [5.028, 10.358, 7.156], [2.867, 2.865, 5.478], [10.083, 4.404, 7.812], [9.795, 4.608, 6.2], [2.537, 8.238, 8.56], [7.961, 3.522, 10.306], [1.362, 2.436, 5.967], [8.78, 8.472, 11.907], [3.969, 8.942, 10.804], [9.0, 10.304, 5.633], [7.183, 5.702, 11.574], [5.268, 10.115, 8.735], [1.043, 3.939, 8.388], [8.203, 4.44, 5.849], [8.496, 9.356, 9.438], [6.219, 7.886, 10.111], [0.324, 2.407, 12.122], [0.26, 8.502, 10.204], [4.459, 1.349, 6.853], [0.27, 10.232, 12.379], [0.972, 0.906, 5.576], [8.568, 6.823, 9.794], [0.024, 10.211, 6.154], [2.009, 4.549, 11.944], [4.045, 9.175, 6.623], [5.265, 1.621, 11.175], [6.815, 3.069, 7.632], [0.403, 8.743, 5.633], [2.076, 5.134, 7.993], [9.358, 0.05, 8.844], [3.682, 5.298, 8.215], [0.218, 3.483, 5.44], [10.279, 6.094, 5.75], [7.656, 1.917, 5.513], [6.993, 6.444, 10.123], [8.953, 9.493, 14.336], [9.782, 4.761, 11.728], [3.67, 1.421, 11.314], [0.621, 7.326, 6.373], [3.824, 5.27, 9.84], [5.726, 2.365, 12.531], [5.38, 9.356, 10.184], [6.016, 0.129, 11.034], [2.228, 7.192, 6.163], [9.188, 9.752, 12.826], [4.264, 2.882, 6.324], [7.805, 0.562, 6.378], [8.265, 0.832, 7.923], [10.116, 1.062, 11.618], [5.615, 2.6, 9.887], [6.464, 5.245, 9.12], [6.435, 10.212, 6.374], [4.238, 3.925, 7.581], [2.864, 5.731, 11.092], [4.31, 6.599, 7.461], [1.616, 6.465, 10.296], [3.308, 7.849, 7.172], [0.614, 3.877, 11.468], [1.198, 7.595, 9.232], [10.096, 0.933, 10.004], [7.058, 3.302, 6.061], [9.149, 8.209, 10.361], [3.63, 6.451, 12.254], [5.545, 3.432, 5.444], [0.199, 7.421, 7.958], [8.637, 0.712, 12.23], [4.09, 6.752, 16.403], [5.601, 4.225, 14.513], [4.708, 3.919, 22.693], [0.827, 3.922, 24.168], [6.076, 9.284, 19.972], [3.742, 7.28, 18.362], [6.124, 5.674, 22.21], [3.594, 5.669, 22.405], [3.268, 0.418, 24.216], [7.312, 3.674, 19.929], [7.372, 2.168, 23.794], [1.133, 5.736, 20.11], [8.846, 5.67, 22.405], [7.373, 9.168, 23.794], [10.333, 5.717, 18.484], [10.126, 0.385, 20.562], [10.269, 7.386, 20.559], [8.518, 7.418, 24.217], [6.077, 3.922, 24.165], [6.121, 2.172, 22.208], [3.48, 8.53, 15.538], [2.123, 9.167, 23.795], [3.103, 10.59, 15.445], [5.043, 5.468, 18.485], [2.123, 5.668, 23.796], [4.71, 7.419, 22.694], [2.071, 0.396, 19.915], [10.427, 9.142, 18.494], [2.123, 2.168, 23.793], [0.827, 0.422, 24.167], [9.822, 2.236, 18.742], [9.96, 3.919, 22.693], [9.959, 7.421, 22.694], [0.826, 7.424, 24.17], [0.872, 2.173, 22.21], [7.794, 6.024, 19.154], [9.1, 0.387, 16.808], [9.1, 7.466, 18.628], [6.163, 5.505, 20.115], [3.595, 9.168, 22.405], [7.119, 0.733, 19.168], [8.918, 4.132, 18.797], [8.518, 0.418, 24.216], [2.21, 3.928, 20.466], [9.034, 0.286, 18.741], [4.843, 3.922, 20.596], [3.268, 7.416, 24.218], [3.594, 2.171, 22.404], [8.592, 7.616, 16.784], [8.845, 9.17, 22.405], [3.504, 3.906, 18.93], [3.269, 3.918, 24.219], [5.225, 7.388, 20.445], [9.959, 0.42, 22.692], [7.957, 8.922, 19.448], [5.989, 2.13, 20.02], [4.958, 0.396, 20.573], [4.708, 0.42, 22.692], [6.076, 0.423, 24.166], [0.874, 5.674, 22.211], [8.845, 2.17, 22.404], [6.076, 7.422, 24.169], [1.114, 9.186, 20.147], [0.873, 9.172, 22.209], [2.114, 2.565, 18.33], [2.34, 7.576, 20.005], [7.374, 5.668, 23.795], [6.124, 9.172, 22.21], [5.104, 8.944, 18.299], [7.01, 1.9, 14.826], [8.519, 3.918, 24.218], [0.985, 2.205, 20.008], [2.106, 8.632, 12.469], [1.992, 7.774, 14.548], [1.215, 3.729, 14.998], [2.402, 0.084, 10.103], [8.323, 4.127, 16.962], [4.866, 2.442, 18.445], [10.214, 4.058, 20.54], [2.461, 5.59, 18.472], [2.137, 1.945, 15.302], [7.037, 10.105, 15.679], [3.191, 5.206, 14.338], [3.473, 0.566, 13.316], [10.604, 8.894, 15.976], [7.866, 3.688, 13.118], [9.291, 2.55, 15.455], [6.581, 5.821, 16.268], [3.478, 0.49, 17.959], [5.364, 8.62, 14.834], [0.817, 4.78, 16.737], [4.856, 8.511, 12.815], [2.581, 8.658, 17.41]]}, "run_times": ["melt and quench of 2 cells with the learned potential PET-MAD, 64 runs (165 atoms): 2,866 to 7,043 s each on 4 vCPUs (AMD EPYC, Intel Xeon).", "r²SCAN relaxation, 124 runs (165 atoms): 115 to 1,288 s each on 16 vCPUs (AMD EPYC, Intel Xeon).", "HSE06 single point, 4 runs (165 atoms): 513 to 999 s each on 16 vCPUs (AMD EPYC, Intel Xeon)."]}